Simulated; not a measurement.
{"formula": "ZnCO3", "space_group": "R-3c", "property": "lattice thermal conductivity", "of": {"temperature_K": 600}, "method": {"name": "the phonons' Boltzmann equation with three-phonon, four-phonon and isotope scattering, and wave-like tunnelling between branches, on forces from r²SCAN", "program": "The DFT code, phono3py 4.13 and FourPhonon 1.3, with our own scripts for the force constants", "known_error": "In our test of r²SCAN near 300 K on 7 crystals with such strongly damped phonons, it was typically a factor of 1.4 from the measured value, and mostly too low."}, "notes": ["The conductivity is a mean over directions, for the perfect lattice as it is at 0 K, whether or not that survives to this temperature.", "The force constants were fitted to the forces in 96 randomly displaced supercells, with Born charges found by perturbation theory with r²SCAN.", "The strongest bonds set the cubic forces' share, which says little of a loosely held atom.", "The carriers' medians are weighted by the heat that each mode carries, and that of the free path needn't be the product of the other two. These medians follow whichever modes still carry the heat, so more scattering can raise them.", "Branches are counted from the lowest at each wavevector.", "The phonons' mesh has 1,089 wavevectors, and a listed mode's share of the heat is that of all its equivalent wavevectors together. The modes nearest Γ also stand for the longer waves that the mesh misses, so their shares, and those of the lowest frequencies, depend on the mesh. The four-phonon rates are sampled at random, so the lifetime and share of a mode that is scattered mostly that way can be far off.", "Tunnelling between branches is in the conductivity, and is left out of the shares of the heat and of the medians.", "The grains' walls are taken to scatter every phonon. The values by axis within one grain have the bulk crystal's tunnelling.", "Wavevectors q are in the reciprocal axes of the conventional cell.", "The remaining notes are on the crystal's structure and ground state.", "The gap in r²SCAN is typically 20 to 30% too narrow, by our tests."], "caution": "Some of these results are doubtful; see the notes after them.", "values": {"conductivity_W_per_m_K": 2.9, "conductivity_by_axis_W_per_m_K": {"a": 2.9, "b": 2.9, "c": 2.8}, "isotopically_pure_conductivity_W_per_m_K": 2.9, "conductivity_in_100_nm_grains_W_per_m_K": 2.5, "conductivity_by_axis_within_one_100_nm_grain_W_per_m_K": {"a": 2.6, "b": 2.6, "c": 2.4}, "frequency_below_which_heat_is_carried_in_100_nm_grains_cm-1": {"50%": 104, "90%": 325}, "percent_of_heat_by_the_lowest_three_branches_in_100_nm_grains": 64, "lattice_thermal_diffusivity_mm2_per_s": 0.78, "isochoric_heat_capacity_MJ_per_m3_K": 3.67, "heat_carriers": {"median_free_path_nm": 5.1, "median_speed_km_per_s": 3.2, "median_lifetime_ps": 1.4, "percent_of_heat_capacity_that_carries_half_the_heat": 1.5}, "frequency_below_which_heat_is_carried_cm-1": {"50%": 97, "90%": 306}, "percent_of_heat_by_frequency_cm-1": {"0 to 200": 80, "200 to 400": 13, "400 to 600": 0, "600 to 800": 1, "800 to 1000": 0, "1000 to 1200": 0, "1200 to 1400": 0, "1400 to 1600": 6}, "percent_of_heat_by_branch": {"1": 22, "2": 20, "3": 26, "4": 3, "5": 3, "6": 2, "7 to 30": 23}, "modes_that_carry_the_most_heat": [{"branch": 3, "at": "q = (0, 0, 1/3)", "equivalent_wavevectors": 2, "frequency_cm-1": 45, "speed_km_per_s": 6.0, "lifetime_ps": 21, "percent_of_heat": 5.2}, {"branch": 3, "at": "q = (1/11, 0, 0)", "equivalent_wavevectors": 6, "frequency_cm-1": 58, "speed_km_per_s": 7.5, "lifetime_ps": 5.0, "percent_of_heat": 5.2}, {"branch": 3, "at": "q = (0, 1/11, 1/3)", "equivalent_wavevectors": 6, "frequency_cm-1": 68, "speed_km_per_s": 6.4, "lifetime_ps": 4.4, "percent_of_heat": 3.0}, {"branch": 2, "at": "q = (1/11, 0, 1/3)", "equivalent_wavevectors": 6, "frequency_cm-1": 38, "speed_km_per_s": 3.5, "lifetime_ps": 14, "percent_of_heat": 2.8}, {"branch": 2, "at": "q = (1/11, 0, 0)", "equivalent_wavevectors": 6, "frequency_cm-1": 30, "speed_km_per_s": 4.0, "lifetime_ps": 8.9, "percent_of_heat": 2.6}, {"branch": 1, "at": "q = (1/11, 0, 1/3)", "equivalent_wavevectors": 6, "frequency_cm-1": 35, "speed_km_per_s": 3.4, "lifetime_ps": 10, "percent_of_heat": 1.9}, {"branch": 1, "at": "q = (0, 1/11, 1/3)", "equivalent_wavevectors": 6, "frequency_cm-1": 39, "speed_km_per_s": 3.5, "lifetime_ps": 9.1, "percent_of_heat": 1.8}, {"branch": 1, "at": "q = (1/11, 0, 0)", "equivalent_wavevectors": 6, "frequency_cm-1": 24, "speed_km_per_s": 3.1, "lifetime_ps": 8.6, "percent_of_heat": 1.6}], "heat_capacity_weighted_anharmonic_linewidth_percent_of_frequency": 4.6, "cubic_forces_at_classical_thermal_displacements_percent_of_harmonic": 18, "four_phonon_percent_of_heat_carrying_phonons_scattering": 18, "tunnelling_percent_of_conductivity": 18}, "structure": {"cell": {"a": 4.65, "c": 14.959}, "sites": [["Zn", "6b", 0, 0, 0], ["C", "6a", 0, 0, 0.25], ["O", "18e", 0.2763, 0, 0.25]], "relaxed_in": "r²SCAN", "starting_structure": "a measured one from the Crystallography Open Database"}, "ground_state": {"method": "r²SCAN", "program": "dft", "energy_above_hull_meV_per_atom": 0, "magnetic_order": "none"}, "notes_on_the_results": {"notes": ["The conductivity would be 31% higher without four-phonon scattering, and 1% higher in the relaxation-time approximation.", "Our own correction for the longest sound waves, which phono3py's mesh samples poorly, gives 9% of the conductivity.", "Tunnelling isn't calculated again for the mean values without four-phonon scattering, with one isotope of each element and in grains, but is held at 0.52 W/(m K).", "By the fitted force constants, the lowest optical mode at Γ is 155 cm⁻¹, moving the atoms mostly along c, with 53% of its kinetic energy on O and 39% on Zn; and the lowest mode of the waves that double the cell, at q = (0, 0, 3/2), is 101 cm⁻¹, moving the atoms mostly perpendicular to c, with 61% of its kinetic energy on Zn and 31% on O.", "At 600 K its phonons are strongly damped. Heat then also shifts their frequencies, which is left out, and can change the value by a third or more.", "A separate calculation of its harmonic spectrum, by frozen waves, found no imaginary mode at its own wavevectors.", "The remaining notes are on the crystal's structure and ground state.", "Learned potentials relaxed some other structures of this formula and put them higher, and DFT didn't calculate them, so one may still be lower."]}, "run_times": {"this_property": ["Drawing of randomly displaced supercells: 2 s on 4 vCPUs (AMD EPYC).", "r²SCAN single point, 88 runs: from 8 s (30 atoms, 9 k-points) to 22 s (50 atoms, 9 k-points) on 4 vCPUs (AMD EPYC), summing to 23 min.", "r²SCAN single point, 12 runs (50 atoms, 12 k-points): 6 to 11 s each on 16 vCPUs (AMD EPYC), summing to 1.7 min.", "r²SCAN DFPT permittivity and Born charges with their ground state (10 atoms, 100 k-points, further k-points of its own for the field's response): 10 s on 4 vCPUs (AMD EPYC).", "phono3py and FourPhonon, phonon Boltzmann transport with three-phonon scattering and randomly sampled four-phonon processes, after a fit of force constants to given forces (10 atoms, 1,089 three-phonon q-points): 3.9 min on 16 vCPUs (AMD EPYC).", "Together these used 3.0 vCPU-hours."]}}